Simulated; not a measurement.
{"formula": "Sr5Se4S", "space_group": "I4/mmm", "property": "electronic permittivity and Born charges", "method": {"name": "HSE06 perturbation theory, with the ions held, on the structure from r²SCAN+rVV10", "program": "dft", "known_error": "In our tests of HSE06 on 19 crystals without moments, the electronic permittivity was typically 2% from the measured one, and at worst 35% too low."}, "notes": ["The indices and the reflectance, at normal incidence, hold well below the gap and above the vibrations, and the polarisability is by Clausius and Mossotti's relation. A single permittivity is a mean over directions, and the single index and the reflectance follow from the mean electronic permittivity. The principal indices are listed lowest first, and the birefringence is their spread.", "Tensors have x along a and y in the plane of a and b, and a Born tensor is that of the atom at its site's listed position, with a row for each direction of the field. An element's sites are numbered in the structure's order.", "The structure's stability wasn't tested in HSE06.", "The remaining notes are on the crystal's structure and ground state.", "The gap in r²SCAN+rVV10 is typically 20 to 30% too narrow, by our tests."], "caution": "Some of these results are doubtful; see the notes after them.", "structure": {"cell": {"a": 4.384, "c": 30.978}, "sites": [["Sr", "2a", 0, 0, 0], ["Sr", "4e", 0, 0, 0.1998], ["Sr", "4e", 0, 0, 0.4022], ["Se", "4e", 0, 0, 0.0992], ["Se", "4e", 0, 0, 0.3008], ["S", "2b", 0, 0, 0.5]], "relaxed_in": "r²SCAN+rVV10", "starting_structure": "a calculated one from the Alexandria database"}, "values": {"electronic_permittivity": 4.57, "refractive_index": 2.14, "principal_refractive_indices": [2.137, 2.139, 2.139], "birefringence": 0.002, "reflectance_below_the_gap": 0.132, "electronic_polarisability_Å3_per_formula_unit": 38.6, "electronic_permittivity_tensor": [[4.58, 0, 0], [0, 4.58, 0], [0, 0, 4.57]], "born_charges_e": [{"site": "Sr1", "mean": 2.39, "tensor": [[2.33, 0, 0], [0, 2.33, 0], [0, 0, 2.5]]}, {"site": "Sr2", "mean": 2.33, "tensor": [[2.35, 0, 0], [0, 2.35, 0], [0, 0, 2.28]]}, {"site": "Sr3", "mean": 2.35, "tensor": [[2.35, 0, 0], [0, 2.35, 0], [0, 0, 2.34]]}, {"site": "Se1", "mean": -2.32, "tensor": [[-2.32, 0, 0], [0, -2.32, 0], [0, 0, -2.31]]}, {"site": "Se2", "mean": -2.33, "tensor": [[-2.35, 0, 0], [0, -2.35, 0], [0, 0, -2.28]]}, {"site": "S", "mean": -2.45, "tensor": [[-2.39, 0, 0], [0, -2.39, 0], [0, 0, -2.58]]}]}, "ground_state": {"method": "r²SCAN+rVV10", "program": "dft", "energy_above_hull_meV_per_atom": 7, "magnetic_order": "none"}, "notes_on_the_results": {"notes": ["Those differ slightly, which adds to the error of any difference between the runs, and can by itself fail a check.", "The field's k-mesh was a little too coarse. So HSE06's response is corrected by two thirds of the change that r²SCAN shows from that mesh to a converged one, since HSE06's electronic permittivity changed by about that share in our tests. Uncorrected, the mean electronic permittivity is 4.54."]}, "run_times": {"this_property": ["HSE06 single point (10 atoms, 25 k-points): 17 s on 16 vCPUs (AMD EPYC).", "HSE06 DFPT permittivity and Born charges with their ground state (10 atoms, 25 k-points): 6.4 min on 32 vCPUs (AMD EPYC).", "r²SCAN DFPT permittivity and Born charges with their ground state (10 atoms, 25 k-points): 92 s on 4 vCPUs (AMD EPYC).", "r²SCAN DFPT permittivity and Born charges with their ground state (10 atoms, 49 k-points, further k-points of its own for the field's response): 18 s on 16 vCPUs (AMD EPYC).", "Together these used 3.7 vCPU-hours."]}}